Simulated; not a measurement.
{"formula": "Ca2RhGe2", "space_group": "C2/m", "property": "relaxed structure and formation energy", "method": {"name": "r²SCAN", "program": "dft", "known_error": "On alloys and other crystals with few anions or none in our tests, it missed measured formation enthalpies by 0.05 eV per atom and volumes by 1.5% on average. Its competing phases and elements may have used one too. Put on one zero, their energies agreed within 0.13 meV per atom in nine of ten, but about one magnetic run in fifty ended in another state."}, "notes": ["A learned potential took the relaxation's first steps, and DFT finished it. No distortion of lower symmetry was looked for, except any that an order of spins or orbitals brings, so the crystal may be unstable against one.", "The hull is built from a list of measured and predicted phases of these elements, in the same method. Most of those were relaxed by a learned potential and then loosely by DFT, which in a few left the potential's cell as it was.", "In our tests the cohesive energies of 22 transition metals missed by 0.4 eV per atom on average, and a compound carries its elements' errors in proportion.", "The states at the Fermi level are averaged over about 0.1 eV.", "A label such as Ca1 counts that element's sites, in the structure's order.", "The formation energy is relative to fcc Ca, fcc Rh and diamond Ge.", "Our list of phases has no other structure of this formula, so none was compared."], "values": {"formation_energy_eV_per_atom": -0.793, "energy_above_hull_meV_per_atom": 9, "cohesive_energy_eV_per_atom": 4.27, "band_gap_eV": 0.0, "states_at_fermi_level_per_eV_per_atom": 0.38, "unenhanced_sommerfeld_coefficient_mJ_per_K2_per_mol_of_atoms": 0.89, "density_g_per_cm3": 5.07, "volume_Å3_per_atom": 21.49, "magnetic_order": "none", "dimensions_of_bonding": 3, "is_polar": false, "nearest_neighbours_Å": {"Rh–Ge": 2.46, "Ge–Ge": 2.6, "Ca–Ge": 2.97}, "neighbours": {"Ca1": "7 Ge at 3.01 to 3.44 Å, 4 Rh (1 at 3.10, 2 at 3.16 and 1 at 3.26 Å) and 4 Ca (1 at 3.61, 1 at 3.72 and 2 at 3.73 Å)", "Ca2": "6 Ge at 2.97 to 3.32 Å, 2 Rh at 3.38 Å and 4 Ca (1 at 3.53, 1 at 3.72 and 2 at 3.73 Å)", "Rh": "4 Ge (3 at 2.46 and 1 at 2.62 Å), 6 Ca at 3.10 to 3.38 Å and 2 Rh at 3.20 Å", "Ge1": "3 Rh at 2.46 Å, 1 Ge at 2.91 Å and 5 Ca (1 at 2.97, 2 at 3.10 and 2 at 3.24 Å) [1 more Ca at 3.44 Å]", "Ge2": "1 Ge at 2.60 Å, 1 Rh at 2.62 Å (Ge–Ge–Rh 120°) and 7 Ca at 3.01 to 3.32 Å"}, "lowest_mixture_of_other_formulas": [{"formula": "CaRh2Ge2", "space_group": "I4/mmm", "share_of_atoms": 0.5, "formation_energy_eV_per_atom": -0.867, "structure_is_from": "the Materials Project"}, {"formula": "Ca2Ge", "space_group": "Pnma", "share_of_atoms": 0.3, "formation_energy_eV_per_atom": -0.723, "structure_is_from": "the Materials Project"}, {"formula": "CaGe", "space_group": "Cmcm", "share_of_atoms": 0.2, "formation_energy_eV_per_atom": -0.757, "structure_is_from": "the Materials Project"}], "energy_above_that_mixture_meV_per_atom": 9}, "structure": {"cell": {"a": 10.952, "b": 4.334, "c": 10.397, "beta": 119.43}, "sites": [["Ca", "4i", 0.0035, 0, 0.1756], ["Ca", "4i", 0.1843, 0, 0.6078], ["Rh", "4i", 0.2739, 0, 0.1236], ["Ge", "4i", 0.3485, 0, 0.936], ["Ge", "4i", 0.4939, 0, 0.6218]], "relaxed_in": "r²SCAN", "before_relaxation": {"source": "a calculated one, made by putting other elements into a structure from the Materials Project or the Crystallography Open Database and relaxing it with the learned potential PET-OMat", "space_group": "C2/m", "cell": {"a": 10.883, "b": 4.402, "c": 10.457, "beta": 118.97}, "sites": [["Ca", "4i", 0.004, 0, 0.1754], ["Ca", "4i", 0.1841, 0, 0.6065], ["Rh", "4i", 0.2731, 0, 0.1231], ["Ge", "4i", 0.3491, 0, 0.9335], ["Ge", "4i", 0.4937, 0, 0.6221]]}}, "notes_on_the_results": {"notes": ["The relaxed crystal is itself among the listed phases, one from OQMD.", "No lower state came from starting with parallel or opposed spins."]}, "run_times": {"relaxation_and_ground_state": ["The learned potential PET-MAD, first guess at the structure, which DFT may not use (10 atoms): 13 s on 4 vCPUs (AMD EPYC).", "r²SCAN single point, 2 runs (10 atoms): 14 s (160 k-points, light settings) and 18 s (48 k-points, spin-polarised) on 4 vCPUs (AMD EPYC).", "r²SCAN single point, 8 runs: from 7 s (10 atoms, 160 k-points, spin-polarised, light settings) to 18 s (20 atoms, 80 k-points, spin-polarised, light settings) on 16 vCPUs (AMD EPYC), summing to 1.8 min.", "r²SCAN relaxation (10 atoms, 200 k-points, 5 steps): 16 s on 16 vCPUs (AMD EPYC).", "r²SCAN single point with band energies (10 atoms, 240 k-points, bands at 315 k-points): 29 s on 16 vCPUs (AMD EPYC).", "Together these used 44 vCPU-minutes."]}}